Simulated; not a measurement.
{"series": "Responses to fields and strains: Al0.67Sc0.33N with n Ga on cation sites, in a cell of 48 formula units, as a film at +2% strain", "what_changes": "the number n", "about": "These values are gathered from the members' own records, and the series may have further members that aren't given here. A pair of members is compared in the methods that have both. The methods disagree on it if two put it in opposite orders, each by more than any stated margin, and it's otherwise too close to tell if one is within that margin. Signs are counted likewise. A percentage is null where the mean size is within the margin. Agreement between methods doesn't show that they're right.", "quantities": [{"quantity": "the wurtzite phase's static permittivity along c", "methods_and_checks": ["DFT, for one domain at 0 K, from structures that the learned potential PET-MAD proposed. Each functional has its own relaxations. Against measurements, the static permittivity of stress-free cells in r²SCAN+rVV10 had errors of −35 to +15% (9 values) in AlN and its alloys."], "members": [{"member": "n = 0 (Al32Sc16N48)", "r²SCAN+rVV10": 14.95, "r²SCAN": 14.81, "PBEsol": 16.49, "LDA": 16.45}, {"member": "n = 4 (Al28Sc16Ga4N48)", "r²SCAN+rVV10": 15.13, "r²SCAN": 15.01, "PBEsol": 16.56, "LDA": 16.49}, {"member": "n = 8 (Al24Sc16Ga8N48)", "r²SCAN+rVV10": 15.0, "r²SCAN": 14.9, "PBEsol": 16.26, "LDA": 16.13}], "agreement": {"margin": 0.05, "all methods": {"on_each_member's_sign": {"agree": 3, "disagree": 0}, "on_each_pair's_order": {"agree": 1, "disagree": 1, "too_close_to_tell": 1}}, "r²SCAN against r²SCAN+rVV10": {"on_each_member's_sign": {"agree": 3, "disagree": 0}, "on_each_pair's_order": {"agree": 2, "disagree": 0, "too_close_to_tell": 1}, "mean_difference": -0.12, "mean_absolute_difference_as_percent_of_the_mean_size": 0.8, "mean_absolute_difference_in_changes_between_members_as_percent_of_their_mean_size": 22.2}, "PBEsol against r²SCAN+rVV10": {"on_each_member's_sign": {"agree": 3, "disagree": 0}, "on_each_pair's_order": {"agree": 2, "disagree": 0, "too_close_to_tell": 1}, "mean_difference": 1.41, "mean_absolute_difference_as_percent_of_the_mean_size": 9.4, "mean_absolute_difference_in_changes_between_members_as_percent_of_their_mean_size": 155.6}, "LDA against r²SCAN+rVV10": {"on_each_member's_sign": {"agree": 3, "disagree": 0}, "on_each_pair's_order": {"agree": 1, "disagree": 0, "too_close_to_tell": 2}, "mean_difference": 1.33, "mean_absolute_difference_as_percent_of_the_mean_size": 8.9, "mean_absolute_difference_in_changes_between_members_as_percent_of_their_mean_size": 205.6}}}, {"quantity": "the wurtzite phase's e33, in C/m²", "methods_and_checks": ["DFT, for one domain at 0 K, from structures that the learned potential PET-MAD proposed. Each functional has its own relaxations. Against measurements, the constants e of stress-free cells in r²SCAN+rVV10 had errors of −13 to +24% (14 values) in AlN and its alloys."], "members": [{"member": "n = 0 (Al32Sc16N48)", "r²SCAN+rVV10": 3.29, "r²SCAN": 3.17, "PBEsol": 3.61, "LDA": 3.81}, {"member": "n = 4 (Al28Sc16Ga4N48)", "r²SCAN+rVV10": 3.22, "r²SCAN": 3.1, "PBEsol": 3.47, "LDA": 3.67}, {"member": "n = 8 (Al24Sc16Ga8N48)", "r²SCAN+rVV10": 3.07, "r²SCAN": 2.95, "PBEsol": 3.27, "LDA": 3.44}], "agreement": {"margin": 0.015, "all methods": {"on_each_member's_sign": {"agree": 3, "disagree": 0}, "on_each_pair's_order": {"agree": 3, "disagree": 0}}, "r²SCAN against r²SCAN+rVV10": {"on_each_member's_sign": {"agree": 3, "disagree": 0}, "on_each_pair's_order": {"agree": 3, "disagree": 0}, "mean_difference": -0.12, "mean_absolute_difference_as_percent_of_the_mean_size": 3.8, "mean_absolute_difference_in_changes_between_members_as_percent_of_their_mean_size": 0.0}, "PBEsol against r²SCAN+rVV10": {"on_each_member's_sign": {"agree": 3, "disagree": 0}, "on_each_pair's_order": {"agree": 3, "disagree": 0}, "mean_difference": 0.257, "mean_absolute_difference_as_percent_of_the_mean_size": 8.0, "mean_absolute_difference_in_changes_between_members_as_percent_of_their_mean_size": 54.5}, "LDA against r²SCAN+rVV10": {"on_each_member's_sign": {"agree": 3, "disagree": 0}, "on_each_pair's_order": {"agree": 3, "disagree": 0}, "mean_difference": 0.447, "mean_absolute_difference_as_percent_of_the_mean_size": 14.0, "mean_absolute_difference_in_changes_between_members_as_percent_of_their_mean_size": 68.2}}}, {"quantity": "the wurtzite phase's d33 with its plane clamped, in pm/V", "methods_and_checks": ["DFT, for one domain at 0 K, from structures that the learned potential PET-MAD proposed. Each functional has its own relaxations. Against measurements, the constants d of stress-free cells in r²SCAN+rVV10 had errors of −22 to +28% (9 values) in AlN and its alloys."], "members": [{"member": "n = 0 (Al32Sc16N48)", "r²SCAN+rVV10": 20.3, "r²SCAN": 19.09, "PBEsol": 26.54, "LDA": 27.8}, {"member": "n = 4 (Al28Sc16Ga4N48)", "r²SCAN+rVV10": 19.33, "r²SCAN": 18.25, "PBEsol": 24.29, "LDA": 25.16}, {"member": "n = 8 (Al24Sc16Ga8N48)", "r²SCAN+rVV10": 17.61, "r²SCAN": 16.7, "PBEsol": 21.38, "LDA": 21.93}], "agreement": {"margin": 0.05, "all methods": {"on_each_member's_sign": {"agree": 3, "disagree": 0}, "on_each_pair's_order": {"agree": 3, "disagree": 0}}, "r²SCAN against r²SCAN+rVV10": {"on_each_member's_sign": {"agree": 3, "disagree": 0}, "on_each_pair's_order": {"agree": 3, "disagree": 0}, "mean_difference": -1.07, "mean_absolute_difference_as_percent_of_the_mean_size": 5.6, "mean_absolute_difference_in_changes_between_members_as_percent_of_their_mean_size": 11.2}, "PBEsol against r²SCAN+rVV10": {"on_each_member's_sign": {"agree": 3, "disagree": 0}, "on_each_pair's_order": {"agree": 3, "disagree": 0}, "mean_difference": 4.99, "mean_absolute_difference_as_percent_of_the_mean_size": 26.2, "mean_absolute_difference_in_changes_between_members_as_percent_of_their_mean_size": 91.8}, "LDA against r²SCAN+rVV10": {"on_each_member's_sign": {"agree": 3, "disagree": 0}, "on_each_pair's_order": {"agree": 3, "disagree": 0}, "mean_difference": 5.88, "mean_absolute_difference_as_percent_of_the_mean_size": 30.8, "mean_absolute_difference_in_changes_between_members_as_percent_of_their_mean_size": 118.2}}}, {"quantity": "the wurtzite phase's thickness coupling kt², in %", "methods_and_checks": ["DFT, for one domain at 0 K, from structures that the learned potential PET-MAD proposed. Each functional has its own relaxations. Against measurements, the coupling of stress-free cells in r²SCAN+rVV10 had errors of −4 to +94% (7 values) in AlN and its alloys."], "members": [{"member": "n = 0 (Al32Sc16N48)", "r²SCAN+rVV10": 33.6, "r²SCAN": 31.6, "PBEsol": 39.6, "LDA": 42.1}, {"member": "n = 4 (Al28Sc16Ga4N48)", "r²SCAN+rVV10": 31.7, "r²SCAN": 29.8, "PBEsol": 36.5, "LDA": 38.7}, {"member": "n = 8 (Al24Sc16Ga8N48)", "r²SCAN+rVV10": 28.9, "r²SCAN": 27.2, "PBEsol": 32.7, "LDA": 34.6}], "agreement": {"margin": 0.15, "all methods": {"on_each_member's_sign": {"agree": 3, "disagree": 0}, "on_each_pair's_order": {"agree": 3, "disagree": 0}}, "r²SCAN against r²SCAN+rVV10": {"on_each_member's_sign": {"agree": 3, "disagree": 0}, "on_each_pair's_order": {"agree": 3, "disagree": 0}, "mean_difference": -1.87, "mean_absolute_difference_as_percent_of_the_mean_size": 5.9, "mean_absolute_difference_in_changes_between_members_as_percent_of_their_mean_size": 6.4}, "PBEsol against r²SCAN+rVV10": {"on_each_member's_sign": {"agree": 3, "disagree": 0}, "on_each_pair's_order": {"agree": 3, "disagree": 0}, "mean_difference": 4.87, "mean_absolute_difference_as_percent_of_the_mean_size": 15.5, "mean_absolute_difference_in_changes_between_members_as_percent_of_their_mean_size": 46.8}, "LDA against r²SCAN+rVV10": {"on_each_member's_sign": {"agree": 3, "disagree": 0}, "on_each_pair's_order": {"agree": 3, "disagree": 0}, "mean_difference": 7.07, "mean_absolute_difference_as_percent_of_the_mean_size": 22.5, "mean_absolute_difference_in_changes_between_members_as_percent_of_their_mean_size": 59.6}}}, {"quantity": "the wurtzite phase's C33, in GPa", "methods_and_checks": ["DFT, for one domain at 0 K, from structures that the learned potential PET-MAD proposed. Each functional has its own relaxations. Against measurements, the stiffness of stress-free cells in r²SCAN+rVV10 had errors of −16 to +14% (19 values) in AlN and its alloys."], "members": [{"member": "n = 0 (Al32Sc16N48)", "r²SCAN+rVV10": 162.0, "r²SCAN": 166.0, "PBEsol": 136.0, "LDA": 137.0}, {"member": "n = 4 (Al28Sc16Ga4N48)", "r²SCAN+rVV10": 166.0, "r²SCAN": 170.0, "PBEsol": 143.0, "LDA": 146.0}, {"member": "n = 8 (Al24Sc16Ga8N48)", "r²SCAN+rVV10": 174.0, "r²SCAN": 177.0, "PBEsol": 153.0, "LDA": 157.0}], "agreement": {"margin": 1.5, "all methods": {"on_each_member's_sign": {"agree": 3, "disagree": 0}, "on_each_pair's_order": {"agree": 3, "disagree": 0}}, "r²SCAN against r²SCAN+rVV10": {"on_each_member's_sign": {"agree": 3, "disagree": 0}, "on_each_pair's_order": {"agree": 3, "disagree": 0}, "mean_difference": 3.67, "mean_absolute_difference_as_percent_of_the_mean_size": 2.2, "mean_absolute_difference_in_changes_between_members_as_percent_of_their_mean_size": 8.3}, "PBEsol against r²SCAN+rVV10": {"on_each_member's_sign": {"agree": 3, "disagree": 0}, "on_each_pair's_order": {"agree": 3, "disagree": 0}, "mean_difference": -23.3, "mean_absolute_difference_as_percent_of_the_mean_size": 13.9, "mean_absolute_difference_in_changes_between_members_as_percent_of_their_mean_size": 41.7}, "LDA against r²SCAN+rVV10": {"on_each_member's_sign": {"agree": 3, "disagree": 0}, "on_each_pair's_order": {"agree": 3, "disagree": 0}, "mean_difference": -20.7, "mean_absolute_difference_as_percent_of_the_mean_size": 12.4, "mean_absolute_difference_in_changes_between_members_as_percent_of_their_mean_size": 66.7}}}]}